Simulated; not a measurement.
{"formula": "RbH", "space_group": "Pm-3m", "property": "spin–orbit splittings at the band edges", "method": {"name": "r²SCAN with spin–orbit coupling", "program": "dft", "known_error": "In our tests on 11 semiconductors with no atom heavier than tellurium, r²SCAN's split-off energies were typically 5% under the measured ones (in Carrier and Wei, arXiv:cond-mat/0403409), while its gaps are usually too narrow, and its spin splittings have had only one test against measurement (Sakano et al., arXiv:1205.3005)."}, "notes": ["The bands, and so the gap, were made self-consistent with spin–orbit coupling, with no atom moved.", "The crystal has an inversion, which with time reversal keeps every level twofold, so no band's spins are split.", "The remaining notes are on the crystal's structure and ground state.", "The gap in r²SCAN is typically 20 to 30% too narrow, by our tests."], "values": {"r²SCAN_gap_without_the_coupling_eV": 2.94, "r²SCAN_gap_with_the_coupling_eV": 2.94, "valence_top_at": "R", "conduction_bottom_at": "X", "valence_spin_splitting_meV": 0, "valence_spin_splitting_coefficient_α_eV_Å": 0, "conduction_spin_splitting_meV": 0, "conduction_spin_splitting_coefficient_α_eV_Å": 0}, "measured": ["Measured on RbH (Fm-3m): band gap 4.91 eV (powder, optical transmission).", "Measured on RbH (Fm-3m): optical gap 4.91 eV (at an unstated temperature, by optical transmission)."], "structure": {"cell": {"a": 3.57}, "sites": [["Rb", "1a", 0, 0, 0], ["H", "1b", 0.5, 0.5, 0.5]], "relaxed_in": "r²SCAN", "starting_structure": "a calculated one from the Alexandria database"}, "ground_state": {"method": "r²SCAN", "program": "dft", "energy_above_hull_meV_per_atom": 36, "magnetic_order": "none"}, "notes_on_the_results": {"notes": ["Without the coupling, neither edge is a threefold level that lies clear of the other bands, so no split-off energy is given.", "The remaining notes are on the crystal's structure and ground state.", "The crystal lies 36 meV per atom above another structure of this formula, a measured one (COD 4106785) in space group Fm-3m."]}, "run_times": {"this_property": ["r²SCAN+SOC single point with band energies (2 atoms, 256 k-points, with a search for the band edges over many further k-points): 3 s on 4 vCPUs (AMD EPYC)."]}}